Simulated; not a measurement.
{"formula": "ZrCl3", "space_group": "P6_3/mcm", "property": "relaxed structure and ground state", "method": {"name": "vdW-DF3-opt2", "program": "VASP 6.6.1", "in_general": "The crystal is relaxed with density functional theory in VASP, a plane-wave PAW code, using vdW-DF3-opt2, a nonlocal van der Waals functional, with spin. DFT starts from a learned potential's guess (PET-MAD or PET-OMat) where that lies near the starting structure, and from the starting structure too where the guess goes far. A few collinear magnetic orders are tried wherever a moment survives, and the relaxation keeps the starting symmetry unless such an order lowers it. All this is at 0 K, for perfectly ordered crystals, without zero-point energy, spin–orbit coupling or a Hubbard U. VASP gives the energies, forces and stresses, and our own optimiser moves the atoms and the cell, with the stress corrected for the finite cutoff.", "caveats": ["This is the usual hexagonal ZrCl₃. We have no sound measured structure of a monoclinic one."]}, "values": {"volume_Å3_per_atom": 25.87, "density_g_per_cm3": 3.17, "formation_energy_eV_per_atom": -1.965, "band_gap_eV": 0.0, "magnetic_order": "none"}, "structure": {"cell": {"a": 6.301, "c": 6.019}, "sites": [["Zr", "2b", 0, 0, 0], ["Cl", "6g", 0.3255, 0, 0.25]], "relaxed_in": "vdW-DF3-opt2", "starting_structure": "a calculated one from the Materials Project", "before_relaxation": {"space_group": "P6_3/mcm", "cell": {"a": 6.536, "c": 6.049}, "sites": [["Zr", "2b", 0, 0, 0], ["Cl", "6g", 0.3141, 0, 0.25]]}}, "notes_on_the_results": {"notes": ["Relaxed ZrCl₃: space group P6_3/mcm, 8 atoms in the primitive cell, 25.87 Å³ per atom, 3.17 g/cm³", "Neighbours: Zr has 6 Cl at 2.54 Å and 2 Zr at 3.01 Å [ZrCl₆ octahedron]. Cl has 2 Zr at 2.54 Å (73° apart).", "The strongest bonds, judged by their lengths, form chains, and the shortest contact between those is Cl–Cl at 3.68 Å.", "Formation energy: −1.965 eV per atom, from hcp Zr (space group P6_3/mmc) and Cl₂ molecules.", "Magnetism: no moments. No lower state came from starting with parallel or opposed spins.", "Band gap (vdW-DF3-opt2): none, so it is a metal. The density of states at the Fermi level, averaged over about 0.1 eV, is 0.36 per eV per atom."]}, "run_times": {"this_calculation": ["VASP, vdW-DF3-opt2 single point, 6 runs (8 atoms): from 23 s (3×3×3 k-mesh, spin-polarised, light settings) to 82 s (6×6×6 k-mesh) on 16 vCPUs, summing to 4.0 min.", "VASP, vdW-DF3-opt2 single point, 4 runs (16 atoms, spin-polarised, light settings): from 65 s (48 k-points) to 5.4 min (40 k-points) on 32 vCPUs (AMD EPYC), summing to 9.6 min.", "The learned potential PET-OMat, finite-difference Hessian to precondition DFT's relaxation, 3 runs (8 atoms): 8 to 10 s each on 4 vCPUs (AMD EPYC), summing to 27 s.", "VASP, vdW-DF3-opt2 relaxation, 3 runs (8 atoms): from 98 s (5×5×5 k-mesh, 3 steps) to 2.8 min (7×7×7 k-mesh, 3 steps) on 16 vCPUs, summing to 7.2 min.", "VASP, vdW-DF3-opt2 single point with band energies (8 atoms, 5×5×5 k-mesh, bands at 298 k-points): 8.2 min on 16 vCPUs (AMD EPYC).", "Together these used 10 vCPU-hours."]}}